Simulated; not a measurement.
{"formula": "TlInP2Se6", "space_group": "P-1", "property": "Bader charges", "method": {"name": "r²SCAN+rVV10, with Bader's analysis of the density", "program": "our DFT code", "known_error": "In our tests on over 100 crystals, our DFT code's and VASP's mean charges of an element differed by 0.01 e in the median, and by about 0.3 e at most, in perchlorates, where our DFT code's match a calculation with all the electrons."}, "notes": ["Sites are numbered by element in the order of the structure's list, and are given only where an element's atoms differ by 0.05 e or more.", "A Bader charge is not an oxidation state: in a salt it's usually smaller, and in an alloy it also counts how the atoms share the space.", "Our own script averages the atoms' charges, and gives any maximum of the density on a bond between two like atoms of a non-metal or metalloid to those atoms.", "The values leave out spin–orbit coupling.", "The remaining notes are on the crystal's structure and ground state.", "The gap in r²SCAN+rVV10 is typically 20 to 30% too narrow, by our tests."], "structure": {"cell": {"a": 6.47, "b": 7.585, "c": 12.169, "alpha": 100.61, "beta": 93.65, "gamma": 113.3}, "sites": [["Tl", "2i", 0.185, 0.3244, 0.0385], ["In", "2i", 0.293, 0.0689, 0.5919], ["P", "2i", 0.0689, 0.6562, 0.2958], ["P", "2i", 0.1996, 0.9485, 0.2458], ["Se", "2i", 0.0545, 0.2848, 0.5383], ["Se", "2i", 0.0944, 0.9788, 0.7758], ["Se", "2i", 0.2003, 0.5556, 0.8321], ["Se", "2i", 0.3292, 0.9146, 0.0897], ["Se", "2i", 0.3585, 0.5775, 0.3152], ["Se", "2i", 0.4685, 0.1587, 0.3898]], "relaxed_in": "r²SCAN+rVV10", "starting_structure": "a measured one from the Crystallography Open Database"}, "values": {"mean_charges_e": {"Tl": 0.6, "In": 1.2, "P": 0.42, "Se": -0.44}, "charges_of_unlike_sites_e": {"Se1": -0.48, "Se2": -0.43, "Se3": -0.41, "Se4": -0.41, "Se5": -0.43, "Se6": -0.47}, "mean_basin_volumes_Å3": {"Tl": 32.4, "In": 17.1, "P": 14.9, "Se": 31.2}}, "ground_state": {"method": "r²SCAN+rVV10", "program": "our DFT code", "energy_above_hull_meV_per_atom": 0, "magnetic_order": "none"}, "run_times": {"this_property": ["Our DFT code, r²SCAN+rVV10 single point with Bader charges (20 atoms, 90 k-points): 37 s on 16 vCPUs (AMD EPYC)."]}}